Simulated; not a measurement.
{"formula": "Bi2ZnO6", "space_group": "P-31m", "property": "electric field gradients and quadrupole couplings", "method": {"name": "r²SCAN", "program": "dft", "known_error": "In our tests on 74 crystals, 83 quadrupole couplings of various elements lay typically 10% from the measured ones, and within 25% four times in five, though small ones can be far off."}, "notes": ["The gradients are for atoms at rest. Vzz is the tensor's principal value of largest size. A coupling is the size of eQVzz/h, for the isotope's tabulated quadrupole moment Q (Stone, IAEA, INDC(NDS)-0833, 2021, and for Bi arXiv:2503.19488). The gradients are calculated with harder PAW data than usual, which can change the gradients at elements other than Bi by about a tenth.", "Spin–orbit coupling is left out, which can move the gradients at and beside Bi. In our tests it moved some heavy elements' by next to nothing, and Bi's in Bi₂Se₃ by over half.", "The remaining notes are on the crystal's structure and ground state.", "The gap of an oxide of Zn, Cd, In or tetravalent Sn in r²SCAN is often half the real one."], "caution": "The crystal's structure or ground state is in some doubt; see the notes after the results.", "values": {"sites": {"Bi": {"Vzz_1e21_V_per_m2": 17.2, "asymmetry": 0.0, "Vzz_axis": "along c", "isotope": "209Bi", "quadrupole_coupling_size_MHz": 175, "highest_NQR_line_MHz": 29.2}, "Zn": {"Vzz_1e21_V_per_m2": 0.8, "asymmetry": 0.0, "isotope": "67Zn", "quadrupole_coupling_size_MHz": 2.35, "highest_NQR_line_MHz": 0.705}, "O": {"Vzz_1e21_V_per_m2": -13.4, "asymmetry": 0.2, "isotope": "17O", "quadrupole_coupling_size_MHz": 8.31, "highest_NQR_line_MHz": 2.47}}}, "structure": {"cell": {"a": 5.451, "c": 4.469}, "sites": [["Bi", "2c", "1/3", "2/3", 0], ["Zn", "1b", 0, 0, 0.5], ["O", "6k", 0.3397, 0, 0.2492]], "relaxed_in": "r²SCAN", "starting_structure": "a calculated one from the Alexandria database"}, "ground_state": {"method": "r²SCAN", "program": "dft", "energy_above_hull_meV_per_atom": 162, "magnetic_order": "none"}, "notes_on_the_results": {"notes": ["By Löwdin's projections, Bi's p orbital along the axis of Vzz holds 0.55 electrons, and the two across it 0.57 each on average. These counts move charge from anions to cations, so they compare only between sites with like neighbours, and to about 0.03 electron. In our tests an imbalance of under 0.2 electron followed the gradient poorly.", "The remaining notes are on the crystal's structure and ground state.", "Another structure of this formula, one built by analogy with a form of Bi₂MgO₆, in space group P4_2/mnm, lies 114 meV per atom below the crystal."]}, "run_times": {"this_property": ["r²SCAN single point with electric field gradients (9 atoms, 441 k-points, 800 eV cutoff): 16 s on 4 vCPUs (AMD EPYC).", "r²SCAN single point (9 atoms, 441 k-points): 10 s on 4 vCPUs (AMD EPYC).", "Together these used 1.7 vCPU-minutes."]}}